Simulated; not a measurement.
{"formula": "La6Cu2Sn7", "space_group": "C2/m", "property": "electric field gradients and quadrupole couplings", "method": {"name": "r²SCAN", "program": "dft", "known_error": "In our tests on 74 crystals, none a known magnet or with a U, 83 quadrupole couplings lay typically 10% from the measured ones, but small ones can be far off, and in four salts with nearly degenerate d orbitals Fe's Mössbauer splittings were mostly 1.6 to 3 times too large."}, "notes": ["The gradients are for atoms at rest. Vzz is the tensor's principal value of largest size. A coupling is the size of eQVzz/h, for the isotope's tabulated quadrupole moment Q (Stone, IAEA, INDC(NDS)-0833, 2021). A site's number counts its element's sites in the structure's order.", "Spin–orbit coupling is left out, which can move the gradients at and beside Sn. In our tests it moved some heavy elements' by next to nothing, and Bi's in Bi₂Se₃ by over half.", "The gradients are those of the magnetic state, whose order, uneven filling of the orbitals or slight distortion can give a site a gradient or an asymmetry that the structure's symmetry forbids. Where it makes a site's atoms differ, the largest is given. An NQR line leaves out the hyperfine field of that order, which would split it."], "caution": "The crystal's structure or ground state is in some doubt; see the notes after the results.", "values": {"sites": {"La1": {"Vzz_1e21_V_per_m2": 2.24, "asymmetry": 0.33, "isotope": "139La", "quadrupole_coupling_size_MHz": 11.1, "highest_NQR_line_MHz": 2.36}, "La2": {"Vzz_1e21_V_per_m2": 1.89, "asymmetry": 0.8, "isotope": "139La", "quadrupole_coupling_size_MHz": 9.43, "highest_NQR_line_MHz": 1.88}, "La3": {"Vzz_1e21_V_per_m2": 2.84, "asymmetry": 0.4, "isotope": "139La", "quadrupole_coupling_size_MHz": 14.1, "highest_NQR_line_MHz": 2.98}, "Cu": {"Vzz_1e21_V_per_m2": 1.03, "asymmetry": 0.12, "Vzz_axis": "towards a neighbouring Sn", "isotope": "63Cu", "quadrupole_coupling_size_MHz": 5.46, "highest_NQR_line_MHz": 2.74}, "Sn1": {"Vzz_1e21_V_per_m2": -23.4, "asymmetry": 0.48}, "Sn2": {"Vzz_1e21_V_per_m2": -16.9, "asymmetry": 0.22}, "Sn3": {"Vzz_1e21_V_per_m2": 16.5, "asymmetry": 0.29}, "Sn4": {"Vzz_1e21_V_per_m2": -21.1, "asymmetry": 0.15}}}, "structure": {"cell": {"a": 14.925, "b": 4.692, "c": 12.189, "beta": 92.87}, "sites": [["La", "4i", 0.197, 0, 0.7994], ["La", "4i", 0.3624, 0, 0.4951], ["La", "4i", 0.4663, 0, 0.8057], ["Cu", "4i", 0.1688, 0, 0.0975], ["Sn", "2a", 0, 0, 0], ["Sn", "4i", 0.0154, 0, 0.6207], ["Sn", "4i", 0.18, 0, 0.3174], ["Sn", "4i", 0.3408, 0, 0.0197]], "relaxed_in": "r²SCAN", "starting_structure": "a guess, made by putting other elements into another crystal's structure, and relaxing or resizing it with learned potentials"}, "ground_state": {"method": "r²SCAN", "program": "dft", "energy_above_hull_meV_per_atom": 9, "magnetic_order": "ferromagnetic", "kind_of_order_is_decided_in_this_method": false}, "notes_on_the_results": {"notes": ["By Löwdin's projections, Cu's d orbitals hold 9.73 electrons, and dxy + dx²−y² − (dxz + dyz)/2 − dz² is 0.00, with z along the axis of Vzz. These counts move charge from anions to cations, so they compare only between sites with like neighbours, and to about 0.03 electron. A positive imbalance makes Vzz more positive, but uneven p orbitals, which aren't counted, often outweigh it.", "At La1, La2, La3, Sn1, Sn2, Sn3 and Sn4, a coarser mesh of k-points may change the gradient by up to a quarter, or by 0.04 × 10²¹ V/m² where it is small.", "The remaining notes are on the crystal's structure and ground state.", "The magnetic order is undecided, since the lowest states are too close to rank with confidence. DFT often gives a metal weak moments that the real one lacks, so this one's may not be real."]}, "run_times": {"this_property": ["r²SCAN single point with electric field gradients, 2 runs (15 atoms, spin-polarised): 2.0 min (225 k-points) and 3.9 min (576 k-points) on 16 vCPUs (AMD EPYC).", "r²SCAN single point (15 atoms, 225 k-points, spin-polarised): 2.1 min on 16 vCPUs (AMD EPYC).", "Together these used 2.1 vCPU-hours."]}}